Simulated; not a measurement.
{"formula": "Ho2Be2SiO7", "space_group": "P-42_1m", "property": "large polarons", "method": {"name": "r²SCAN, by Fröhlich's model and Feynman's solution of it, from the band masses, the Born charges and the vibrations at Γ", "program": "our DFT code", "known_error": "In our tests on six simple semiconductors and halides, the electrons' coupling lay within 20% of the value that follows from measurements in five (listed by Devreese, arXiv:cond-mat/0004497) and was half of it in CuCl (whose measured phonon we took from memory), and holes, edges of d or f bands and compounds of Pb, Bi or Po weren't tested; none of those tests used our PAW files with 4f in the core."}, "notes": ["With 4f held in the core, the band edges are those of the other electrons, and the real crystal may have a 4f level between them.", "Masses are in electron masses, at the polar phonons' energy from each band edge, and α is the Fröhlich coupling. The model leaves out short-range forces, which can trap a carrier whatever its α.", "The remaining notes are on the crystal's structure and ground state.", "Ho is calculated as trivalent, with its 4f electrons held in the core, so their moment and levels are left out. Its PAW file is pslibrary's, regenerated with an added f projector that was set by agreement with VASP.", "The gap in r²SCAN is usually too narrow, but the 4f levels that are left out, above all Pr's and Tb's, can really lie inside a wide gap, and make the real one narrower still."], "values": {"electron_frohlich_coupling": 2.23, "electron_polaron_binding_meV": 164, "electron_polaron_mass_m_e": 0.92, "hole_frohlich_coupling": null, "hole_polaron_binding_meV": null, "hole_polaron_mass_m_e": null, "mean_longitudinal_polar_phonon_meV": 71}, "structure": {"cell": {"a": 7.25, "c": 4.73}, "sites": [["Ho", "4e", 0.1586, 0.6586, 0.4923], ["Be", "4e", 0.3628, 0.8628, 0.0415], ["Si", "2a", 0, 0, 0], ["O", "2c", 0, 0.5, 0.8172], ["O", "4e", 0.3585, 0.8585, 0.7079], ["O", "8f", 0.0818, 0.1623, 0.7984]], "relaxed_in": "r²SCAN", "starting_structure": "a measured one from the Crystallography Open Database"}, "ground_state": {"method": "r²SCAN", "program": "our DFT code", "energy_above_hull_meV_per_atom": 0, "magnetic_order_without_4f_moments": "none"}, "notes_on_the_results": {"notes": ["ε∞ is 3.39 and ε₀ is 10.7, and 1/ε∞ − 1/ε₀, as a mean over directions, is 0.201. The longitudinal polar modes that screen most lie between 31 and 133 meV. One mean stands for them only roughly.", "Electrons, at Γ: the conductivity mass is 0.60, and α uses ⟨√m⟩² = 0.60. Summed over the polar modes, α is 2.23, and with a mean phonon of 71 meV the length √(ħ/2mω) is 9.5 Å. The polaron is bound by 164 meV, and its mass is 0.92.", "Holes, at A: the conductivity mass is 4.2, and α uses ⟨√m⟩² = 4.6, over 2 bands. Summed over the polar modes, α is 6.23, and with a mean phonon of 71 meV the length √(ħ/2mω) is 3.4 Å. The polaron is bound by 500 meV, and its mass is 63. With the band's anisotropy, the coupling is taken to add to the polaron's mass as α = 7.04 would in a round band. The bands' mixing, which is left out, would make the polaron heavier. By direction and band, the masses run from about 2.6 to 14 or more, so one mass stands for them only roughly. The polaron's binding and mass are unsure, since so strongly coupled a carrier may well trap itself and hop, which a large polaron's model doesn't describe. None of these numbers for the holes counts as a value, since in r²SCAN another valley at Γ, or a flat stretch of the band, lies within 0.05 eV of their edge, and the model leaves that out."]}, "run_times": {"this_property": ["Our DFT code, r²SCAN DFPT Γ-point phonons, permittivity and Born charges with their ground state (24 atoms, 48 k-points): 5.8 min on 16 vCPUs (Intel Xeon).", "Our DFT code, r²SCAN single point with band energies, 2 runs (24 atoms, 48 k-points, bands at 49 k-points): 16 to 17 s each on 16 vCPUs (Intel Xeon).", "Our DFT code, r²SCAN single point with band energies, 3 runs (24 atoms, 48 k-points): from 14 s (bands at 3 k-points) to 31 s (bands at 14 k-points) on 4 vCPUs (Intel Xeon), summing to 74 s.", "Together these used 1.8 vCPU-hours."]}}